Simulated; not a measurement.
{"formula": "KTiS2", "space_group": "R-3m", "property": "magnetic moments under pressure", "method": {"name": "r²SCAN, from cells of slightly less and more volume with the shape and atoms relaxed, at 0 K", "program": "dft", "known_error": "In our tests of r²SCAN on three strongly magnetic metals, the net moment's fall with pressure was within 12% of the measured one in two of them, but three times too small in YFe₂, and in 29 crystals whose d ln m/d ln V was 1 or more, another meta-GGA found no magnetic order in half, and typically differed by a factor of two in the rest."}, "notes": ["The remaining notes are on the crystal's structure and ground state.", "Without a U, r²SCAN can turn an insulating sulfide or selenide with moments into a metal, as r²SCAN did GaV₄S₈ in our tests, though most such metals had no gap in HSE06 either.", "r²SCAN can give a metal moments that are too large, or that the real one lacks, and can choose the wrong order."], "caution": "The crystal's structure or ground state is in some doubt; see the notes after the results.", "structure": {"cell": {"a": 3.655, "c": 21.752}, "sites": [["K", "3a", 0, 0, 0], ["Ti", "3b", 0, 0, 0.5], ["S", "6c", 0, 0, 0.2296]], "relaxed_in": "r²SCAN", "starting_structure": "a calculated one from the Materials Project"}, "values": {"log_moment_slope_with_log_volume": 0.25, "hydrostatic_bulk_modulus_GPa": 58.2}, "ground_state": {"method": "r²SCAN", "program": "dft", "energy_above_hull_meV_per_atom": 34, "magnetic_order": "antiferromagnetic", "kind_of_order_is_decided_in_this_method": false}, "notes_on_the_results": {"notes": ["With 2% less and more volume (steps of 0.02 in ln V), and the shape and atoms relaxed, in the same magnetic order, the pressure changes by +1.22 and −1.11 GPa, which is a bulk modulus of 58.2 GPa. Each 1% of volume changes a by 0.35% and c by 0.31%.", "The integral of the spin density's size, which is 0.28 μB per atom, changes by −0.52% when squeezed and by +0.48% when stretched, so d ln m/d ln V is 0.25.", "The remaining notes are on the crystal's structure and ground state.", "The magnetic order is undecided, since the lowest states are too close to rank with confidence.", "The Ti ions lie on a symmetry axis and, by a rough count from the net moment, may have their d level partly filled, and no run started from a Jahn–Teller distortion that alternates from ion to ion. So r²SCAN could have missed a gap that needs such a distortion, or an order of the orbitals or charges."]}, "run_times": {"this_property": ["r²SCAN relaxation in a fixed cell, 5 runs (8 atoms, 675 k-points, spin-polarised): from 10 s (2 steps) to 16 s (3 steps) on 16 vCPUs (AMD EPYC), summing to 60 s."]}}